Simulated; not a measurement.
{"formula": "TeO2", "space_group": "Pbca", "property": "shifts of the vibrations at Γ with pressure", "method": {"name": "harmonic modes at Γ, from force constants by displacements in r²SCAN+rVV10, in cells with 2% less and more volume, with the shape and atoms relaxed", "program": "The DFT code, with our own scripts for the modes and their slopes", "known_error": "In our tests on 14 insulators without moments, half of 62 measured slopes, all under 10 cm⁻¹ per GPa, were met within 0.4, and nine in ten within 1.1."}, "notes": ["A Grüneisen parameter is −d ln ν/d ln V, and a slope is that times the frequency over the bulk modulus, both at zero pressure and 0 K.", "Under 50 cm⁻¹ neither a Grüneisen parameter nor a slope counts as a value, since a small error in the forces can change them much.", "In our tests, two codes' Grüneisen parameters differed by up to 0.15 for lines above 170 cm⁻¹, and mostly by up to 0.4 for those from 90 to 150, and none under 90 was compared. For a line near 90 cm⁻¹ that pressure softens fast, they were −5.9 and −4.4.", "Polar modes are taken at their transverse frequencies.", "The values leave out spin–orbit coupling.", "The remaining notes are on the crystal's structure and ground state.", "A real form can lie above another if it is made at high pressure or temperature. DFT can also misrank two forms, as r²SCAN puts rutile above anatase, and hcp Co above bcc.", "The gap in r²SCAN+rVV10 is typically 20 to 30% too narrow, by our tests."], "structure": {"cell": {"a": 5.359, "b": 5.61, "c": 12.159}, "sites": [["Te", "8c", 0.0205, 0.123, 0.1177], ["O", "8c", 0.139, 0.1697, 0.9715], ["O", "8c", 0.2137, 0.0808, 0.6666]], "relaxed_in": "r²SCAN+rVV10", "starting_structure": "a measured one from the Crystallography Open Database"}, "values": {"highest_mode_slope_cm-1_per_GPa": 0.7, "highest_mode_gruneisen_parameter": 0.03, "least_gruneisen_parameter_of_modes_from_50_cm-1": -0.34, "modes": [{"frequency_cm-1": 29, "symmetry": "Au", "allowed_in": "neither Raman nor infrared", "gruneisen_parameter": null, "slope_cm-1_per_GPa": null, "kinetic_energy_and_motion": "Te 79%, O 21%"}, {"frequency_cm-1": 43, "symmetry": "B1u", "allowed_in": "infrared", "gruneisen_parameter": null, "slope_cm-1_per_GPa": null, "kinetic_energy_and_motion": "Te 79%, O 21%"}, {"frequency_cm-1": 55, "symmetry": "B2u", "allowed_in": "infrared", "gruneisen_parameter": 4.9, "slope_cm-1_per_GPa": 7.6, "kinetic_energy_and_motion": "Te 77%, O 23%"}, {"frequency_cm-1": 57, "symmetry": "B1g", "allowed_in": "Raman", "gruneisen_parameter": -0.3, "slope_cm-1_per_GPa": -0.5, "kinetic_energy_and_motion": "Te 91%"}, {"frequency_cm-1": 66, "symmetry": "Ag", "allowed_in": "Raman", "gruneisen_parameter": 0.5, "slope_cm-1_per_GPa": 0.8, "kinetic_energy_and_motion": "Te 75%, O 25%"}, {"frequency_cm-1": 67, "symmetry": "B2g", "allowed_in": "Raman", "gruneisen_parameter": 0.8, "slope_cm-1_per_GPa": 1.5, "kinetic_energy_and_motion": "Te 93%"}, {"frequency_cm-1": 72, "symmetry": "B3g", "allowed_in": "Raman", "gruneisen_parameter": 0.6, "slope_cm-1_per_GPa": 1.3, "kinetic_energy_and_motion": "Te 67%, O 33%"}, {"frequency_cm-1": 90, "symmetry": "Au", "allowed_in": "neither Raman nor infrared", "gruneisen_parameter": 0.7, "slope_cm-1_per_GPa": 1.8, "kinetic_energy_and_motion": "Te 93%"}, {"frequency_cm-1": 93, "symmetry": "B3u", "allowed_in": "infrared", "gruneisen_parameter": 1.1, "slope_cm-1_per_GPa": 2.8, "kinetic_energy_and_motion": "Te 92%"}, {"frequency_cm-1": 105, "symmetry": "Ag", "allowed_in": "Raman", "gruneisen_parameter": 0.3, "slope_cm-1_per_GPa": 1.0, "kinetic_energy_and_motion": "O 78%, Te 22%"}, {"frequency_cm-1": 111, "symmetry": "B3g", "allowed_in": "Raman", "gruneisen_parameter": 0.4, "slope_cm-1_per_GPa": 1.4, "kinetic_energy_and_motion": "O 71%, Te 29%"}, {"frequency_cm-1": 147, "symmetry": "B2u", "allowed_in": "infrared", "gruneisen_parameter": 0.8, "slope_cm-1_per_GPa": 3.4, "kinetic_energy_and_motion": "O 74%, Te 26%"}, {"frequency_cm-1": 148, "symmetry": "B1u", "allowed_in": "infrared", "gruneisen_parameter": 0.7, "slope_cm-1_per_GPa": 2.8, "kinetic_energy_and_motion": "O 87%"}, {"frequency_cm-1": 167, "symmetry": "Au", "allowed_in": "neither Raman nor infrared", "gruneisen_parameter": 0.5, "slope_cm-1_per_GPa": 2.2, "kinetic_energy_and_motion": "O 51%, Te 49%"}, {"frequency_cm-1": 171, "symmetry": "B2g", "allowed_in": "Raman", "gruneisen_parameter": -0.24, "slope_cm-1_per_GPa": -1.2, "kinetic_energy_and_motion": "Te 87%"}, {"frequency_cm-1": 172, "symmetry": "B2u", "allowed_in": "infrared", "gruneisen_parameter": 0.75, "slope_cm-1_per_GPa": 3.6, "kinetic_energy_and_motion": "O 56%, Te 44%"}, {"frequency_cm-1": 174, "symmetry": "B3u", "allowed_in": "infrared", "gruneisen_parameter": 0.8, "slope_cm-1_per_GPa": 3.9, "kinetic_energy_and_motion": "O 56%, Te 44%"}, {"frequency_cm-1": 179, "symmetry": "B1u", "allowed_in": "infrared", "gruneisen_parameter": 1.38, "slope_cm-1_per_GPa": 6.9, "kinetic_energy_and_motion": "Te 55%, O 45%"}, {"frequency_cm-1": 181, "symmetry": "B1g", "allowed_in": "Raman", "gruneisen_parameter": 0.23, "slope_cm-1_per_GPa": 1.2, "kinetic_energy_and_motion": "Te 84%, O 16%"}, {"frequency_cm-1": 189, "symmetry": "Ag", "allowed_in": "Raman", "gruneisen_parameter": 0.05, "slope_cm-1_per_GPa": 0.2, "kinetic_energy_and_motion": "Te 72%, O 28%"}, {"frequency_cm-1": 194, "symmetry": "B3g", "allowed_in": "Raman", "gruneisen_parameter": 0.31, "slope_cm-1_per_GPa": 1.7, "kinetic_energy_and_motion": "Te 61%, O 39%"}, {"frequency_cm-1": 215, "symmetry": "B1g", "allowed_in": "Raman", "gruneisen_parameter": 0.26, "slope_cm-1_per_GPa": 1.5, "kinetic_energy_and_motion": "O 88%"}, {"frequency_cm-1": 217, "symmetry": "B3g", "allowed_in": "Raman", "gruneisen_parameter": 0.4, "slope_cm-1_per_GPa": 2.5, "kinetic_energy_and_motion": "O 71%, Te 29%"}, {"frequency_cm-1": 218, "symmetry": "B2g", "allowed_in": "Raman", "gruneisen_parameter": 0.32, "slope_cm-1_per_GPa": 2.0, "kinetic_energy_and_motion": "O 75%, Te 25%"}, {"frequency_cm-1": 218, "symmetry": "Ag", "allowed_in": "Raman", "gruneisen_parameter": 0.21, "slope_cm-1_per_GPa": 1.3, "kinetic_energy_and_motion": "O 78%, Te 22%"}, {"frequency_cm-1": 235, "symmetry": "Ag", "allowed_in": "Raman", "gruneisen_parameter": 0.76, "slope_cm-1_per_GPa": 5.0, "kinetic_energy_and_motion": "Te 67%, O 33%"}, {"frequency_cm-1": 237, "symmetry": "B3g", "allowed_in": "Raman", "gruneisen_parameter": 0.35, "slope_cm-1_per_GPa": 2.3, "kinetic_energy_and_motion": "Te 77%, O 23%"}, {"frequency_cm-1": 241, "symmetry": "B2g", "allowed_in": "Raman", "gruneisen_parameter": 0.46, "slope_cm-1_per_GPa": 3.1, "kinetic_energy_and_motion": "Te 75%, O 25%"}, {"frequency_cm-1": 243, "symmetry": "B1g", "allowed_in": "Raman", "gruneisen_parameter": 0.48, "slope_cm-1_per_GPa": 3.2, "kinetic_energy_and_motion": "Te 88%"}, {"frequency_cm-1": 243, "symmetry": "Au", "allowed_in": "neither Raman nor infrared", "gruneisen_parameter": 0.28, "slope_cm-1_per_GPa": 1.9, "kinetic_energy_and_motion": "O 63%, Te 37%"}, {"frequency_cm-1": 253, "symmetry": "B3u", "allowed_in": "infrared", "gruneisen_parameter": 0.31, "slope_cm-1_per_GPa": 2.2, "kinetic_energy_and_motion": "O 64%, Te 36%"}, {"frequency_cm-1": 272, "symmetry": "B3u", "allowed_in": "infrared", "gruneisen_parameter": -0.18, "slope_cm-1_per_GPa": -1.4, "kinetic_energy_and_motion": "O 84%, Te 16%"}, {"frequency_cm-1": 276, "symmetry": "Au", "allowed_in": "neither Raman nor infrared", "gruneisen_parameter": -0.07, "slope_cm-1_per_GPa": -0.5, "kinetic_energy_and_motion": "O 85%, Te 15%"}, {"frequency_cm-1": 282, "symmetry": "B1u", "allowed_in": "infrared", "gruneisen_parameter": -0.34, "slope_cm-1_per_GPa": -2.7, "kinetic_energy_and_motion": "O 87%"}, {"frequency_cm-1": 284, "symmetry": "B2u", "allowed_in": "infrared", "gruneisen_parameter": -0.14, "slope_cm-1_per_GPa": -1.1, "kinetic_energy_and_motion": "O 86%"}, {"frequency_cm-1": 315, "symmetry": "B1u", "allowed_in": "infrared", "gruneisen_parameter": 0.5, "slope_cm-1_per_GPa": 4.4, "kinetic_energy_and_motion": "O 63%, Te 37%"}, {"frequency_cm-1": 322, "symmetry": "B2g", "allowed_in": "Raman", "gruneisen_parameter": 0.65, "slope_cm-1_per_GPa": 5.8, "kinetic_energy_and_motion": "O 99%"}, {"frequency_cm-1": 322, "symmetry": "B2u", "allowed_in": "infrared", "gruneisen_parameter": 0.07, "slope_cm-1_per_GPa": 0.6, "kinetic_energy_and_motion": "O 65%, Te 35%; stretches Te–O"}, {"frequency_cm-1": 328, "symmetry": "B3u", "allowed_in": "infrared", "gruneisen_parameter": 0.26, "slope_cm-1_per_GPa": 2.4, "kinetic_energy_and_motion": "O 85%, Te 15%; stretches Te–O"}, {"frequency_cm-1": 329, "symmetry": "B1g", "allowed_in": "Raman", "gruneisen_parameter": 0.73, "slope_cm-1_per_GPa": 6.7, "kinetic_energy_and_motion": "O 99%"}, {"frequency_cm-1": 339, "symmetry": "Au", "allowed_in": "neither Raman nor infrared", "gruneisen_parameter": 0.33, "slope_cm-1_per_GPa": 3.1, "kinetic_energy_and_motion": "O 91%"}, {"frequency_cm-1": 357, "symmetry": "B1g", "allowed_in": "Raman", "gruneisen_parameter": 0.31, "slope_cm-1_per_GPa": 3.1, "kinetic_energy_and_motion": "O 88%"}, {"frequency_cm-1": 360, "symmetry": "B2g", "allowed_in": "Raman", "gruneisen_parameter": 0.33, "slope_cm-1_per_GPa": 3.3, "kinetic_energy_and_motion": "O 92%"}, {"frequency_cm-1": 366, "symmetry": "Ag", "allowed_in": "Raman", "gruneisen_parameter": 0.32, "slope_cm-1_per_GPa": 3.3, "kinetic_energy_and_motion": "O 72%, Te 28%"}, {"frequency_cm-1": 397, "symmetry": "Au", "allowed_in": "neither Raman nor infrared", "gruneisen_parameter": 0.24, "slope_cm-1_per_GPa": 2.6, "kinetic_energy_and_motion": "O 98%"}, {"frequency_cm-1": 404, "symmetry": "B3g", "allowed_in": "Raman", "gruneisen_parameter": 0.74, "slope_cm-1_per_GPa": 8.3, "kinetic_energy_and_motion": "O 77%, Te 23%"}, {"frequency_cm-1": 409, "symmetry": "B3u", "allowed_in": "infrared", "gruneisen_parameter": 0.37, "slope_cm-1_per_GPa": 4.2, "kinetic_energy_and_motion": "O 99%"}, {"frequency_cm-1": 445, "symmetry": "B2u", "allowed_in": "infrared", "gruneisen_parameter": 0.26, "slope_cm-1_per_GPa": 3.2, "kinetic_energy_and_motion": "O 95%"}, {"frequency_cm-1": 445, "symmetry": "Ag", "allowed_in": "Raman", "gruneisen_parameter": 0.15, "slope_cm-1_per_GPa": 1.9, "kinetic_energy_and_motion": "O 97%; stretches Te–O"}, {"frequency_cm-1": 446, "symmetry": "B1u", "allowed_in": "infrared", "gruneisen_parameter": 0.2, "slope_cm-1_per_GPa": 2.6, "kinetic_energy_and_motion": "O 94%"}, {"frequency_cm-1": 446, "symmetry": "B3g", "allowed_in": "Raman", "gruneisen_parameter": 0.2, "slope_cm-1_per_GPa": 2.5, "kinetic_energy_and_motion": "O 98%; stretches Te–O"}, {"frequency_cm-1": 483, "symmetry": "B2g", "allowed_in": "Raman", "gruneisen_parameter": 0.2, "slope_cm-1_per_GPa": 2.7, "kinetic_energy_and_motion": "O 98%; stretches Te–O"}, {"frequency_cm-1": 484, "symmetry": "B1g", "allowed_in": "Raman", "gruneisen_parameter": 0.22, "slope_cm-1_per_GPa": 3.0, "kinetic_energy_and_motion": "O 98%; stretches Te–O"}, {"frequency_cm-1": 555, "symmetry": "B1u", "allowed_in": "infrared", "gruneisen_parameter": -0.02, "slope_cm-1_per_GPa": -0.3, "kinetic_energy_and_motion": "O 94%; stretches Te–O"}, {"frequency_cm-1": 558, "symmetry": "B2u", "allowed_in": "infrared", "gruneisen_parameter": -0.09, "slope_cm-1_per_GPa": -1.4, "kinetic_energy_and_motion": "O 94%; stretches Te–O"}, {"frequency_cm-1": 571, "symmetry": "Ag", "allowed_in": "Raman", "gruneisen_parameter": -0.04, "slope_cm-1_per_GPa": -0.7, "kinetic_energy_and_motion": "O 94%; stretches Te–O"}, {"frequency_cm-1": 576, "symmetry": "B3g", "allowed_in": "Raman", "gruneisen_parameter": 0.01, "slope_cm-1_per_GPa": 0.2, "kinetic_energy_and_motion": "O 93%; stretches Te–O"}, {"frequency_cm-1": 583, "symmetry": "B3u", "allowed_in": "infrared", "gruneisen_parameter": -0.22, "slope_cm-1_per_GPa": -3.6, "kinetic_energy_and_motion": "O 89%; stretches Te–O"}, {"frequency_cm-1": 583, "symmetry": "Au", "allowed_in": "neither Raman nor infrared", "gruneisen_parameter": -0.2, "slope_cm-1_per_GPa": -3.3, "kinetic_energy_and_motion": "O 90%; stretches Te–O"}, {"frequency_cm-1": 632, "symmetry": "B2g", "allowed_in": "Raman", "gruneisen_parameter": -0.34, "slope_cm-1_per_GPa": -6.1, "kinetic_energy_and_motion": "O 95%; stretches Te–O"}, {"frequency_cm-1": 634, "symmetry": "B1g", "allowed_in": "Raman", "gruneisen_parameter": -0.33, "slope_cm-1_per_GPa": -5.8, "kinetic_energy_and_motion": "O 95%; stretches Te–O"}, {"frequency_cm-1": 656, "symmetry": "Ag", "allowed_in": "Raman", "gruneisen_parameter": -0.14, "slope_cm-1_per_GPa": -2.5, "kinetic_energy_and_motion": "O 96%; stretches Te–O"}, {"frequency_cm-1": 657, "symmetry": "B3g", "allowed_in": "Raman", "gruneisen_parameter": -0.14, "slope_cm-1_per_GPa": -2.5, "kinetic_energy_and_motion": "O 96%; stretches Te–O"}, {"frequency_cm-1": 684, "symmetry": "B1u", "allowed_in": "infrared", "gruneisen_parameter": -0.18, "slope_cm-1_per_GPa": -3.5, "kinetic_energy_and_motion": "O 90%; stretches Te–O"}, {"frequency_cm-1": 708, "symmetry": "Au", "allowed_in": "neither Raman nor infrared", "gruneisen_parameter": -0.26, "slope_cm-1_per_GPa": -5.2, "kinetic_energy_and_motion": "O 94%; stretches Te–O"}, {"frequency_cm-1": 711, "symmetry": "B3u", "allowed_in": "infrared", "gruneisen_parameter": -0.21, "slope_cm-1_per_GPa": -4.2, "kinetic_energy_and_motion": "O 95%; stretches Te–O"}, {"frequency_cm-1": 711, "symmetry": "B2g", "allowed_in": "Raman", "gruneisen_parameter": -0.06, "slope_cm-1_per_GPa": -1.2, "kinetic_energy_and_motion": "O 96%; stretches Te–O"}, {"frequency_cm-1": 713, "symmetry": "B1g", "allowed_in": "Raman", "gruneisen_parameter": -0.02, "slope_cm-1_per_GPa": -0.3, "kinetic_energy_and_motion": "O 96%; stretches Te–O"}, {"frequency_cm-1": 755, "symmetry": "B2u", "allowed_in": "infrared", "gruneisen_parameter": 0.03, "slope_cm-1_per_GPa": 0.7, "kinetic_energy_and_motion": "O 88%; stretches Te–O"}], "bulk_modulus_GPa": 36, "percent_change_of_axes_for_1_percent_of_volume": {"a": 0.61, "b": 0.02, "c": 0.37}}, "measured": ["Measured: bulk modulus 51.3 GPa (orthorhombic)."], "ground_state": {"method": "r²SCAN+rVV10", "program": "dft", "energy_above_hull_meV_per_atom": 7, "magnetic_order": "none"}, "notes_on_the_results": {"notes": ["A separate calculation of its harmonic spectrum, by frozen waves, found no imaginary mode at its own wavevectors.", "The remaining notes are on the crystal's structure and ground state.", "The crystal lies 7 meV per atom above another structure of this formula, a measured one (COD 1530871) in space group P4_32_12, whose strongest bonds, judged by their lengths, form a three-dimensional network."]}, "run_times": {"this_property": ["r²SCAN+rVV10 relaxation in a fixed cell, 6 runs (24 atoms, 100 k-points): from 15 s (1 step) to 48 s (7 steps) on 16 vCPUs (AMD EPYC), summing to 3.1 min.", "r²SCAN+rVV10 finite-difference Γ-point phonons with their ground state, 3 runs (24 atoms, 48 k-points): 2.2 to 2.7 min each on 16 vCPUs (AMD EPYC), summing to 7.3 min.", "Together these used 2.8 vCPU-hours."]}}